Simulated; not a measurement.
{"formula": "CsTlTiF6", "space_group": "P312", "property": "band gap", "method": {"name": "HSE06, without phonons or spin–orbit coupling, but for the values that name the coupling", "program": "dft", "known_error": "We have no test on such crystals, and in our tests on other compounds of early transition metals HSE06 was usually wider than the measured gap, mostly an edge of absorption, by 0.4 to 1.0 eV."}, "notes": ["HSE06's band edges were sought on its k-mesh, at points where the ground state's bands lie at or near their edges, and where its own levels pointed to a narrower gap. So a place that symmetry doesn't fix is usually taken from those bands, and is only rough.", "The change that spin–orbit coupling makes to the gap is from HSE06 made self-consistent with it.", "In our tests on five halides of Tl or Pb, HSE06's gap with the coupling was 0.4 to 1.0 eV narrower than the measured one.", "Coordinates of k are in the reciprocal axes of the conventional cell."], "values": {"band_gap_eV": 5.29, "gap_type": "indirect", "valence_top_at": "H", "conduction_bottom_at": "near k = (0, 0, 0.37)", "least_direct_gap_eV": 5.33, "least_direct_gap_at": "H", "band_gap_with_spin_orbit_eV": 5.26, "least_direct_gap_with_spin_orbit_eV": 5.3}, "structure": {"cell": {"a": 6.453, "c": 5.572}, "sites": [["Cs", "1a", 0, 0, 0], ["Tl", "1d", "1/3", "2/3", 0.5], ["Ti", "1f", "2/3", "1/3", 0.5], ["F", "6l", 0.4271, 0.0942, 0.692]], "relaxed_in": "r²SCAN", "starting_structure": "a calculated one from the Alexandria database"}, "ground_state": {"method": "r²SCAN", "program": "dft", "energy_above_hull_meV_per_atom": 52, "band_gap_eV": 4.25, "band_gap_with_spin_orbit_eV": 4.23, "magnetic_order": "none"}, "run_times": {"this_property": ["HSE06 single point with band energies, 2 runs (9 atoms): 20 s (3×3×3 k-mesh, bands at 3 k-points) and 23 s (36 k-points, bands at 7 k-points) on 16 vCPUs (Intel Xeon).", "HSE06+SOC single point with band energies (9 atoms, 3×3×3 k-mesh, bands at 3 k-points): 1.9 min on 16 vCPUs (Intel Xeon).", "Together these used 42 vCPU-minutes."]}}